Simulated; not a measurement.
{"formula": "NbRh6Sn", "space_group": "P4/mmm", "property": "electric field gradients and quadrupole couplings", "method": {"name": "r²SCAN", "program": "dft", "known_error": "In our tests on 74 crystals, 83 quadrupole couplings of various elements lay typically 10% from the measured ones, and within 25% four times in five, though small ones can be far off."}, "notes": ["The gradients are for atoms at rest. Vzz is the tensor's principal value of largest size. A coupling is the size of eQVzz/h, for the isotope's tabulated quadrupole moment Q (Stone, IAEA, INDC(NDS)-0833, 2021). A site's number counts its element's sites in the structure's order.", "Spin–orbit coupling is left out, which can move the gradients at and beside Sn. In our tests it moved some heavy elements' by next to nothing, and Bi's in Bi₂Se₃ by over half."], "caution": "Some of these results are doubtful; see the notes after them.", "values": {"sites": {"Nb": {"Vzz_1e21_V_per_m2": -0.18, "asymmetry": 0.0, "Vzz_axis": "along c", "isotope": "93Nb", "quadrupole_coupling_size_MHz": 1.37, "highest_NQR_line_MHz": 0.228}, "Rh1": {"Vzz_1e21_V_per_m2": -5.25, "asymmetry": 0.0}, "Rh2": {"Vzz_1e21_V_per_m2": -2.33, "asymmetry": 0.0}, "Rh3": {"Vzz_1e21_V_per_m2": -3.81, "asymmetry": 0.05}, "Sn": {"Vzz_1e21_V_per_m2": 2.42, "asymmetry": 0.0}}}, "structure": {"cell": {"a": 3.897, "c": 7.786}, "sites": [["Nb", "1a", 0, 0, 0], ["Rh", "1c", 0.5, 0.5, 0], ["Rh", "1d", 0.5, 0.5, 0.5], ["Rh", "4i", 0, 0.5, 0.2423], ["Sn", "1b", 0, 0, 0.5]], "relaxed_in": "r²SCAN", "starting_structure": "a guess, made by putting other elements into another crystal's structure, and relaxing or resizing it with learned potentials"}, "ground_state": {"method": "r²SCAN", "program": "dft", "energy_above_hull_meV_per_atom": 0, "magnetic_order": "none"}, "notes_on_the_results": {"notes": ["By Löwdin's projections, Nb's d orbitals hold 4.08 electrons, and dxy + dx²−y² − (dxz + dyz)/2 − dz² is +0.01, with z along the axis of Vzz. These counts move charge from anions to cations, so they compare only between sites with like neighbours, and to about 0.03 electron. A positive imbalance makes Vzz more positive, but uneven p orbitals, which aren't counted, often outweigh it.", "At Rh1, Rh2, Rh3 and Sn, a coarser mesh of k-points may change the gradient by up to a quarter, or by 0.04 × 10²¹ V/m² where it is small."]}, "run_times": {"this_property": ["r²SCAN single point with electric field gradients (8 atoms, 3,388 k-points): 17 s on 16 vCPUs (AMD EPYC).", "r²SCAN single point with electric field gradients (8 atoms, 1,536 k-points): 31 s on 4 vCPUs (AMD EPYC).", "r²SCAN single point (8 atoms, 810 k-points): 23 s on 4 vCPUs (AMD EPYC).", "Together these used 8.1 vCPU-minutes."]}}